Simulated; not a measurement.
{"material": "amorphous Al₀.₈Be₀.₂O₁.₄ on GaN", "family": "amorphous insulators on GaN and silicon carbide", "design": {"channel": "GaN", "host": "Al", "guest": "Be", "share": 0.2, "nitrogen": 0}, "what": "one cell of amorphous Al₀.₈Be₀.₂O₁.₄", "formula": "Al44Be11O77", "method": "Quenched from the melt with the learned potential PET-MAD, which also gave the vibrations, and relaxed with its cell in r²SCAN (our DFT code). The gap with vibrations is from one snapshot, so its difference from the gap at rest is noisy. A gap is at Γ. It passes over one filled level for every 20 anions, and up to as many empty ones that are spread over fewer than ten atoms. Our DFT code is version 0.2.0, and VASP is version 6.6.1, in our patched build r10. PET-MAD gives forces in two ways, as the gradient of its energy and by a quicker direct prediction, which needn't agree with it. This cell was quenched with the gradient, and the glasses in the method's own check against measurements with the direct forces. The optical permittivity is from r²SCAN in VASP.", "check_against_measurements": {"summary": "Barriers for holes were compared with 18 photoemission values from three groups, mostly of simple oxides on GaN. A change of insulator within one group's values was 0.63 eV off, against 1.03 eV for predicting no change, but among the metal oxides alone it was hardly better than predicting no change. Barriers for electrons failed the same check (1.6 eV off, no better than no change), and oxynitrides, the interface's own dipole and the other properties are unchecked.", "properties": {"barrier for holes": {"bar": "missed, with an error in a change of 0.63 eV, where 0.5 was allowed and predicting no change gives 1.03", "least_change_taken_as_resolved": "0.65 eV"}}, "failed": {"barrier for electrons": "an error in a change of 1.63 eV, against a bar of 0.50 and 1.60 for predicting no change"}}, "known_limit": "Against 12 measured cases on GaN and SiC, ten of this method's conduction edges were within about 0.8 eV, as often high as low. MgO's was about 3 eV too low, and that of an oxide of Al and Ti 1.5 eV too high. So a change in the barrier for electrons between insulators was no better than predicting none.", "caveats": ["By our own rule, a cell is partly crystallised if its cations' strongest Bragg peak is over half a perfect crystal's. Glassy ones have 0.15 to 0.4 of it, and some lie between.", "The hybrid's gaps of these glasses can miss those of real films by about 2 eV either way. Silica's is 9.9 eV against a measured 8.9 (Afanas'ev and Stesmans, 2000), and MgO's barriers on GaN are 2.3 eV for holes and 0.1 for electrons, against a measured 1.2 and 2.8 (Supardan and colleagues, 2019)."], "quench_ps": 14.4, "partly_crystallised": false, "density_g_cm3": 2.754, "optical_permittivity_zz": 2.598, "gap_ev": {"r2scan": 4.433, "hse06": 5.511, "dielectric_dependent_pbe0": 7.6, "dielectric_dependent_pbe0_with_vibrations": 7.048}, "cations": {"Al": {"anions_around": 4.386, "median_bond_angstrom": 1.799}, "Be": {"anions_around": 3.273, "median_bond_angstrom": 1.583}}, "largest_force_left_ev_angstrom": 0.021, "structure_from_learned_potential": {"lattice_angstrom": [[11.508, 0.0, 0.0], [0.0, 11.508, 0.0], [0.0, 0.0, 11.508]], "sites_fractional": [["Al", 0.6795, 0.7959, 0.3608], ["Al", 0.7476, 0.402, 0.3678], ["Al", 0.2393, 0.815, 0.4384], ["O", 0.7629, 0.2767, 0.0812], ["O", 0.8393, 0.4684, 0.6955], ["Al", 0.9627, 0.0842, 0.1671], ["Al", 0.8279, 0.4054, 0.0329], ["Al", 0.337, 0.8782, 0.1935], ["Be", 0.1069, 0.0373, 0.7791], ["O", 0.6005, 0.7007, 0.4681], ["O", 0.1795, 0.542, 0.9259], ["Al", 0.9417, 0.4938, 0.4622], ["O", 0.0567, 0.7624, 0.9812], ["O", 0.461, 0.2844, 0.6643], ["O", 0.7456, 0.2556, 0.3182], ["O", 0.7911, 0.9738, 0.6672], ["O", 0.2908, 0.7533, 0.9399], ["O", 0.8184, 0.0924, 0.8987], ["Al", 0.5172, 0.8557, 0.7734], ["O", 0.0121, 0.0141, 0.6931], ["Al", 0.0953, 0.6592, 0.6324], ["O", 0.7866, 0.0321, 0.4348], ["Be", 0.1865, 0.7406, 0.2428], ["O", 0.8591, 0.8664, 0.8473], ["O", 0.1889, 0.846, 0.1486], ["Al", 0.7611, 0.5869, 0.7617], ["O", 0.1908, 0.2053, 0.3536], ["O", 0.8136, 0.3368, 0.8955], ["O", 0.1795, 0.2904, 0.9806], ["Be", 0.2414, 0.518, 0.2283], ["O", 0.4888, 0.7337, 0.6842], ["O", 0.669, 0.6925, 0.2336], ["O", 0.1973, 0.9736, 0.4819], ["Al", 0.4836, 0.4021, 0.3148], ["O", 0.9089, 0.4404, 0.3198], ["O", 0.6541, 0.5475, 0.6311], ["Al", 0.8141, 0.9414, 0.9787], ["Al", 0.9372, 0.0202, 0.4271], ["O", 0.428, 0.1128, 0.4416], ["O", 0.3107, 0.1607, 0.8426], ["Al", 0.7311, 0.659, 0.5343], ["Al", 0.6798, 0.0117, 0.1856], ["O", 0.7901, 0.5288, 0.4719], ["O", 0.1024, 0.7577, 0.3506], ["Be", 0.8051, 0.851, 0.7205], ["Al", 0.5215, 0.8143, 0.5427], ["O", 0.9802, 0.4324, 0.0698], ["O", 0.4035, 0.2744, 0.2742], ["O", 0.208, 0.954, 0.7382], ["Al", 0.0087, 0.3746, 0.2199], ["Al", 0.1791, 0.6705, 0.0118], ["Al", 0.2702, 0.8862, 0.8661], ["O", 0.7349, 0.8848, 0.2466], ["Al", 0.1593, 0.2649, 0.8104], ["Be", 0.8048, 0.2211, 0.2], ["Al", 0.6847, 0.9894, 0.5504], ["O", 0.8087, 0.087, 0.1757], ["Al", 0.1714, 0.3961, 0.6045], ["O", 0.3525, 0.4805, 0.2923], ["O", 0.0268, 0.3919, 0.5391], ["Al", 0.8989, 0.3546, 0.7749], ["O", 0.8578, 0.6231, 0.8825], ["O", 0.0406, 0.3758, 0.8265], ["Al", 0.002, 0.242, 0.5829], ["O", 0.8001, 0.7703, 0.0475], ["O", 0.2733, 0.3715, 0.7786], ["Al", 0.2647, 0.3358, 0.3394], ["O", 0.4052, 0.9435, 0.8294], ["O", 0.3926, 0.0731, 0.643], ["Al", 0.9535, 0.7442, 0.8658], ["Al", 0.7681, 0.1884, 0.4579], ["O", 0.4069, 0.5129, 0.6684], ["Al", 0.877, 0.0721, 0.7508], ["Al", 0.433, 0.1244, 0.2888], ["O", 0.6267, 0.559, 0.8391], ["O", 0.5505, 0.0706, 0.2203], ["O", 0.1385, 0.2489, 0.654], ["Be", 0.7424, 0.7823, 0.1646], ["O", 0.953, 0.2372, 0.1983], ["O", 0.8996, 0.2208, 0.6994], ["O", 0.7514, 0.5346, 0.0654], ["O", 0.7651, 0.3337, 0.5145], ["Al", 0.1773, 0.1335, 0.9862], ["O", 0.4092, 0.5867, 0.8718], ["O", 0.1513, 0.4174, 0.2569], ["O", 0.5814, 0.9206, 0.6541], ["O", 0.5522, 0.794, 0.9108], ["O", 0.0223, 0.02, 0.2986], ["O", 0.001, 0.6256, 0.5134], ["Be", 0.7878, 0.2146, 0.9589], ["Al", 0.4969, 0.167, 0.5712], ["O", 0.5173, 0.5835, 0.061], ["O", 0.3156, 0.0228, 0.2493], ["Al", 0.9726, 0.7598, 0.4336], ["Al", 0.4208, 0.4011, 0.567], ["Al", 0.5285, 0.591, 0.7142], ["O", 0.5202, 0.3796, 0.4593], ["O", 0.8173, 0.7507, 0.4287], ["O", 0.7749, 0.7239, 0.6764], ["Al", 0.0891, 0.9027, 0.0515], ["Al", 0.095, 0.4172, 0.965], ["O", 0.4482, 0.8353, 0.0928], ["O", 0.6655, 0.9571, 0.0356], ["O", 0.2811, 0.3818, 0.499], ["O", 0.1773, 0.5383, 0.6736], ["O", 0.3108, 0.7779, 0.3062], ["Be", 0.558, 0.8802, 0.0181], ["O", 0.9396, 0.1669, 0.4733], ["Be", 0.7486, 0.4459, 0.5882], ["Be", 0.3441, 0.0504, 0.7628], ["O", 0.1942, 0.9745, 0.9622], ["Al", 0.1683, 0.0805, 0.2783], ["Al", 0.4408, 0.7088, 0.9831], ["O", 0.4887, 0.3526, 0.9083], ["O", 0.6244, 0.4545, 0.2681], ["Al", 0.2868, 0.5249, 0.7905], ["O", 0.1225, 0.096, 0.1256], ["O", 0.9845, 0.8953, 0.5051], ["Al", 0.1055, 0.9154, 0.6064], ["O", 0.3803, 0.8596, 0.5056], ["Al", 0.6339, 0.5662, 0.164], ["Al", 0.5219, 0.4944, 0.9315], ["Al", 0.3434, 0.0074, 0.5154], ["O", 0.0343, 0.7379, 0.7421], ["O", 0.1747, 0.7736, 0.5737], ["Al", 0.4006, 0.2853, 0.8085], ["O", 0.6438, 0.1399, 0.5536], ["O", 0.9511, 0.9661, 0.0567], ["O", 0.2021, 0.6254, 0.1564], ["O", 0.0843, 0.1367, 0.8612], ["O", 0.6068, 0.9059, 0.4446], ["Be", 0.7975, 0.6472, 0.0006]]}, "structure_after_r2scan": {"lattice_angstrom": [[11.351, 0.059, 0.134], [0.059, 11.672, -0.149], [0.134, -0.149, 11.466]], "sites_fractional": [["Al", 0.6802, 0.7883, 0.3591], ["Al", 0.6893, 0.393, 0.3998], ["Al", 0.2359, 0.8157, 0.4395], ["O", 0.7587, 0.2766, 0.0863], ["O", 0.8383, 0.4688, 0.6972], ["Al", 0.9652, 0.0948, 0.1675], ["Al", 0.823, 0.4026, 0.0368], ["Al", 0.3358, 0.8819, 0.1941], ["Be", 0.1126, 0.0295, 0.775], ["O", 0.5954, 0.6951, 0.4659], ["O", 0.1781, 0.547, 0.921], ["Al", 0.9377, 0.4932, 0.4486], ["O", 0.0641, 0.7731, 0.9699], ["O", 0.4602, 0.2855, 0.6583], ["O", 0.7385, 0.2619, 0.3312], ["O", 0.7902, 0.974, 0.6662], ["O", 0.2974, 0.7539, 0.9399], ["O", 0.8153, 0.099, 0.8957], ["Al", 0.5225, 0.8491, 0.7757], ["O", 0.0102, 0.0136, 0.6961], ["Al", 0.088, 0.6538, 0.6306], ["O", 0.7859, 0.0306, 0.4324], ["Be", 0.1855, 0.7421, 0.2405], ["O", 0.8498, 0.8692, 0.8493], ["O", 0.1877, 0.8471, 0.1466], ["Al", 0.7634, 0.5932, 0.7606], ["O", 0.1863, 0.2119, 0.3556], ["O", 0.8056, 0.3359, 0.8973], ["O", 0.1769, 0.2966, 0.9738], ["Be", 0.2422, 0.5155, 0.2134], ["O", 0.4853, 0.7316, 0.6858], ["O", 0.6662, 0.6957, 0.2287], ["O", 0.1871, 0.9658, 0.4987], ["Al", 0.4782, 0.4036, 0.3003], ["O", 0.9417, 0.4717, 0.3031], ["O", 0.6504, 0.5468, 0.6314], ["Al", 0.8177, 0.9605, 0.9748], ["Al", 0.9401, 0.0152, 0.4277], ["O", 0.4134, 0.1088, 0.4538], ["O", 0.3471, 0.1617, 0.8712], ["Al", 0.7255, 0.6498, 0.531], ["Al", 0.6885, 0.0053, 0.1999], ["O", 0.7806, 0.511, 0.4673], ["O", 0.0986, 0.7558, 0.3477], ["Be", 0.8035, 0.8518, 0.7186], ["Al", 0.5188, 0.8104, 0.5438], ["O", 0.9758, 0.432, 0.0634], ["O", 0.407, 0.2697, 0.2785], ["O", 0.1938, 0.9242, 0.7438], ["Al", 0.0141, 0.3793, 0.2091], ["Al", 0.1801, 0.6759, 0.009], ["Al", 0.272, 0.8836, 0.8664], ["O", 0.7492, 0.8788, 0.2511], ["Al", 0.1528, 0.2755, 0.8042], ["Be", 0.8006, 0.2273, 0.2079], ["Al", 0.6846, 0.9831, 0.5485], ["O", 0.8091, 0.0924, 0.1837], ["Al", 0.1659, 0.4006, 0.5875], ["O", 0.351, 0.4811, 0.2823], ["O", 0.021, 0.3901, 0.5269], ["Al", 0.893, 0.3566, 0.7767], ["O", 0.865, 0.6246, 0.8762], ["O", 0.0353, 0.3806, 0.8259], ["Al", 0.0028, 0.2448, 0.5776], ["O", 0.821, 0.7558, 0.0529], ["O", 0.2786, 0.3693, 0.7855], ["Al", 0.2631, 0.3361, 0.3289], ["O", 0.411, 0.9397, 0.8362], ["O", 0.389, 0.0705, 0.6597], ["Al", 0.9496, 0.752, 0.8666], ["Al", 0.7652, 0.1856, 0.4652], ["O", 0.405, 0.5115, 0.6628], ["Al", 0.874, 0.0767, 0.7446], ["Al", 0.4318, 0.12, 0.3004], ["O", 0.6301, 0.567, 0.8397], ["O", 0.5555, 0.0621, 0.239], ["O", 0.1402, 0.2611, 0.6466], ["Be", 0.756, 0.7771, 0.1651], ["O", 0.9493, 0.2452, 0.2023], ["O", 0.9023, 0.2233, 0.7001], ["O", 0.7469, 0.5326, 0.0594], ["O", 0.739, 0.3243, 0.5373], ["Al", 0.1961, 0.1415, 0.9799], ["O", 0.4132, 0.5844, 0.8646], ["O", 0.1653, 0.4049, 0.2261], ["O", 0.582, 0.9145, 0.6552], ["O", 0.5604, 0.7933, 0.9123], ["O", 0.0261, 0.0261, 0.2959], ["O", 0.992, 0.6207, 0.5148], ["Be", 0.7809, 0.2189, 0.9604], ["Al", 0.4898, 0.1566, 0.5799], ["O", 0.5131, 0.589, 0.0614], ["O", 0.314, 0.0261, 0.25], ["Al", 0.9687, 0.7515, 0.4328], ["Al", 0.4253, 0.4, 0.5614], ["Al", 0.5225, 0.5913, 0.7201], ["O", 0.5301, 0.3939, 0.4464], ["O", 0.8137, 0.7345, 0.4258], ["O", 0.7709, 0.7239, 0.6733], ["Al", 0.0941, 0.9098, 0.0482], ["Al", 0.0951, 0.4236, 0.9624], ["O", 0.4525, 0.8375, 0.0954], ["O", 0.6739, 0.9538, 0.0445], ["O", 0.2863, 0.3858, 0.4888], ["O", 0.1706, 0.5332, 0.6723], ["O", 0.3099, 0.7833, 0.3044], ["Be", 0.5657, 0.8784, 0.0223], ["O", 0.9351, 0.1622, 0.4776], ["Be", 0.7457, 0.442, 0.5984], ["Be", 0.3811, 0.0589, 0.7909], ["O", 0.2059, 0.9804, 0.9663], ["Al", 0.1685, 0.0918, 0.2714], ["Al", 0.4451, 0.7123, 0.9855], ["O", 0.5033, 0.359, 0.9059], ["O", 0.6175, 0.4544, 0.2581], ["Al", 0.286, 0.5212, 0.7866], ["O", 0.1276, 0.1113, 0.1217], ["O", 0.9754, 0.8876, 0.5056], ["Al", 0.0913, 0.8929, 0.6191], ["O", 0.3772, 0.8598, 0.5102], ["Al", 0.6312, 0.5688, 0.1628], ["Al", 0.5282, 0.4998, 0.9315], ["Al", 0.3317, 0.0028, 0.5334], ["O", 0.021, 0.7511, 0.7292], ["O", 0.1717, 0.7593, 0.5672], ["Al", 0.4089, 0.2903, 0.8144], ["O", 0.6372, 0.1298, 0.5568], ["O", 0.9555, 0.9783, 0.0512], ["O", 0.2026, 0.6271, 0.1517], ["O", 0.1127, 0.1376, 0.8479], ["O", 0.6072, 0.8982, 0.4446], ["Be", 0.8067, 0.6393, 0.9999]]}, "run_times": ["r²SCAN and HSE06 on the channel's crystal in our DFT code (4 atoms): 11 s on 16 vCPUs (Intel Xeon).", "melt and quench of the insulator on the channel with PET-MAD, 10 runs (309 atoms): 724 to 2,104 s each on 16 vCPUs (AMD EPYC, Intel Xeon).", "r²SCAN relaxation of the stack in our DFT code, 10 runs (399 atoms): 314 to 657 s each on 16 vCPUs (AMD EPYC, Intel Xeon).", "melt, quench and vibrations of the glass with PET-MAD, on its energy's gradient, 6 runs (132 atoms): 3,872 to 4,116 s each on 4 vCPUs (Intel Xeon).", "r²SCAN relaxation of the glass in our DFT code, 6 runs (132 atoms): 118 to 235 s each on 16 vCPUs (AMD EPYC).", "levels of the glass in our DFT code, once with HSE06 and twice with dielectric-dependent PBE0, 6 runs (132 atoms): 149 to 251 s each on 16 vCPUs (AMD EPYC, Intel Xeon)."]}